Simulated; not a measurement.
{"formula": "Re2O4Cl5", "space_group": "P1", "property": "magnetic ground state among collinear orders", "method": {"name": "r²SCAN+rVV10", "program": "dft", "known_error": "On insulators without a U in our tests, it told rightly whether a magnet has a net moment or is an antiferromagnet in 124 of 135, missed measured ordered moments by 0.4 μB on average, and gave an order to 9 of 22 that really have none. Its competing phases and elements may have used any of our builds. Put on one zero, their energies agreed within 0.13 meV per atom in nine of ten, but about one magnetic run in fifty ended in another state."}, "notes": ["The moments are spins alone, and a site's is that within a sphere whose radius is about 0.4 of its atom's shortest bond.", "A label such as Re1 counts that element's sites, in the structure's order.", "The values with spin–orbit coupling rest on a further run, with no atom moved and the spins started along c. All the others leave it out."], "caution": "Some of these results are doubtful; see the notes after them.", "structure": {"cell": {"a": 5.776, "b": 5.838, "c": 7.603, "alpha": 70.55, "beta": 80.14, "gamma": 86.19}, "sites": [["Re", "1a", 0, 0, 0], ["Re", "1a", 0.3357, 0.4797, 0.5611], ["O", "1a", 0.0886, 0.5588, 0.4629], ["O", "1a", 0.2623, 0.299, 0.7935], ["O", "1a", 0.4683, 0.7333, 0.5523], ["O", "1a", 0.814, 0.7908, 0.1465], ["Cl", "1a", 0.1292, 0.1473, 0.209], ["Cl", "1a", 0.3409, 0.7778, 0.9923], ["Cl", "1a", 0.5779, 0.2847, 0.4046], ["Cl", "1a", 0.7539, 0.3314, 0.9267], ["Cl", "1a", 0.9595, 0.9533, 0.7173]], "relaxed_in": "r²SCAN+rVV10", "starting_structure": "a calculated one from the Materials Project"}, "values": {"magnetic_order": "ferromagnetic", "kind_of_order_is_decided_in_this_method": false, "net_moment_μB_per_formula_unit": 1.0, "magnetisation_T": 0.049, "site_moments_μB": {"Re1": 0.29, "O4": -0.05, "Cl1": 0.05, "Cl2": 0.05, "Cl4": 0.05, "Cl5": 0.04}, "with_spin_orbit": {"sizes_of_spin_moments_μB": {"Re": {"from": 0.0, "to": 0.29}}, "net_spin_moment_μB_per_formula_unit": 0.98}, "without_it_on_the_same_k_points": {"sizes_of_spin_moments_μB": {"Re": {"from": 0.0, "to": 0.29}}, "net_spin_moment_μB_per_formula_unit": 1.0}, "list_of_orders": [{"order": "spins opposed in none of the Re1–Re1 pairs at 5.78 Å, none at 5.84 Å and all at 7.60 Å", "energy_meV_per_magnetic_atom": -0.3}, {"order": "parallel spins", "energy_meV_per_magnetic_atom": 0}, {"order": "spins opposed in none of the Re1–Re1 pairs at 5.78 Å, all at 5.84 Å and all at 7.60 Å", "energy_meV_per_magnetic_atom": 0.2}, {"order": "spins opposed in none of the Re1–Re1 pairs at 5.78 Å, all at 5.84 Å and none at 7.60 Å", "energy_meV_per_magnetic_atom": 0.4}, {"order": "spins opposed in all of the Re1–Re1 pairs at 5.78 Å, none at 5.84 Å and all at 7.60 Å", "energy_meV_per_magnetic_atom": 0.4}]}, "ground_state": {"method": "r²SCAN+rVV10", "program": "dft", "energy_above_hull_meV_per_atom": 6}, "notes_on_the_results": {"notes": ["By their coarse meshes of k-points, the list's energies can be several meV off.", "The magnetic order is undecided, since the lowest states are too close to rank with confidence. One of them has opposed spins and no net moment, and the values are for another.", "No state is clearly lower than this one, of those found from nine collinear starts. The list's distances and energies, per magnetic atom, are from rougher runs with fewer k-points, on the structure relaxed from parallel spins. With the full k-points, and relaxed only where that promised a gain, the best other state lies 0.3 meV per magnetic atom lower. That is so slight that parallel spins are shown by convention. Most of the moment lies outside the spheres of the atoms that count as magnetic, so these energies aren't couplings between those atoms' spins. The gap depends on the order: in r²SCAN+rVV10 and on the same k-points, another state, with opposed spins and no net moment, has a gap that is 0.06 eV wider. The list leaves out further states, from +0.6 up. The atoms that count as magnetic here are half of the Re.", "Where a spin is spread over several atoms, as here, the gap in r²SCAN+rVV10 was typically about half of HSE06's in our tests."]}}